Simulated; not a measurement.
{"formula": "Rb2NpPuSe4", "space_group": "P2/m", "property": "electric field gradients and quadrupole couplings", "method": {"name": "r²SCAN+rVV10", "program": "dft", "known_error": "In our tests on 74 crystals, none a known magnet or with a U, 83 quadrupole couplings lay typically 10% from the measured ones, but small ones can be far off, and in four salts with nearly degenerate d orbitals Fe's Mössbauer splittings were mostly 1.6 to 3 times too large."}, "notes": ["The gradients are for atoms at rest. Vzz is the tensor's principal value of largest size. A coupling is the size of eQVzz/h, for the isotope's tabulated quadrupole moment Q (Stone, IAEA, INDC(NDS)-0833, 2021). A site's number counts its element's sites in the structure's order.", "Spin–orbit coupling is left out, which can move the gradients at and beside Np and Pu. In our tests it moved some heavy elements' by next to nothing, and Bi's in Bi₂Se₃ by over half.", "The gradients are those of the magnetic state, whose order, uneven filling of the orbitals or slight distortion can give a site a gradient or an asymmetry that the structure's symmetry forbids. Where it makes a site's atoms differ, the largest is given. An NQR line leaves out the hyperfine field of that order, which would split it.", "The remaining notes are on the crystal's structure and ground state.", "A partly filled 5f shell has several states in r²SCAN, and a calculation can end in one that is up to 0.1 eV per atom above the lowest, with another gap and another ranking of the magnetic orders.", "The ground state's moments on neptunium and plutonium are the spins alone, without the orbital moments that spin–orbit coupling brings. The real moments on neptunium and plutonium, and their order, may be quite different, or they may vanish.", "r²SCAN puts the filled 5f levels of neptunium and plutonium too high and the empty ones too low, so the real gap may be much wider than r²SCAN's.", "With spin–orbit coupling a gap in r²SCAN+rVV10 is usually too narrow, so it needn't be nearer the real one than the gap without.", "r²SCAN+rVV10 can choose the wrong magnetic order, or give one to a crystal that really has none."], "caution": "Some of these results are doubtful; see the notes after them.", "values": {"sites": {"Rb1": {"Vzz_1e21_V_per_m2": -4.56, "asymmetry": 0.01, "Vzz_axis": "at 46° to its shortest bond (to Se)", "isotope": "87Rb", "quadrupole_coupling_size_MHz": 14.7, "highest_NQR_line_MHz": 7.37}, "Rb2": {"Vzz_1e21_V_per_m2": -4.57, "asymmetry": 0.03, "Vzz_axis": "at 46° to its shortest bond (to Se)", "isotope": "87Rb", "quadrupole_coupling_size_MHz": 14.8, "highest_NQR_line_MHz": 7.38}, "Np": {"Vzz_1e21_V_per_m2": null}, "Pu": {"Vzz_1e21_V_per_m2": null}, "Se1": {"Vzz_1e21_V_per_m2": -0.89, "asymmetry": 0.88}, "Se2": {"Vzz_1e21_V_per_m2": 1.22, "asymmetry": 0.3}}}, "structure": {"cell": {"a": 7.46, "b": 4.345, "c": 8.261, "beta": 107.7}, "sites": [["Rb", "1a", 0, 0, 0], ["Rb", "1e", 0.5, 0.5, 0], ["Np", "1f", 0, 0.5, 0.5], ["Pu", "1g", 0.5, 0, 0.5], ["Se", "2m", 0.2339, 0, 0.7006], ["Se", "2n", 0.2674, 0.5, 0.3002]], "relaxed_in": "r²SCAN+rVV10", "starting_structure": "a calculated one from the Alexandria database"}, "ground_state": {"method": "r²SCAN+rVV10", "program": "dft", "energy_above_hull_meV_per_atom": 0, "magnetic_order": "ferromagnetic"}, "notes_on_the_results": {"notes": ["In 10²¹ V/m², Vzz comes out as +11.0 (asymmetry 0.16) at Np and +12.9 (asymmetry 0.22) at Pu. That isn't given as a value, since the f shell may be partly filled, and this calculation can't be relied on for which of its orbitals are filled.", "Where the asymmetry is near 1, Vzz's sign and axis say little.", "The remaining notes are on the crystal's structure and ground state.", "The gap depends on the magnetic order: on the k-points of the final runs in r²SCAN+rVV10, an order with opposed spins at +15.1 meV per Np or Pu atom has a gap about 0.5 eV wider than the given order's."]}, "run_times": {"this_property": ["r²SCAN+rVV10 single point with electric field gradients (8 atoms, 160 k-points, spin-polarised): 4.0 min on 16 vCPUs (Intel Xeon)."]}}